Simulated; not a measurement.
{"formula": "Ba2SbAt", "space_group": "R-3m", "property": "spin–orbit splittings at the band edges", "method": {"name": "r²SCAN with spin–orbit coupling", "program": "dft", "known_error": "In our tests on 11 semiconductors with no atom heavier than tellurium, r²SCAN's split-off energies were typically 5% under the measured ones (in Carrier and Wei, arXiv:cond-mat/0403409), while its gaps are usually too narrow, and its spin splittings have had only one test against measurement (Sakano et al., arXiv:1205.3005)."}, "notes": ["The bands, and so the gap, were made self-consistent with spin–orbit coupling, with no atom moved.", "The crystal has an inversion, which with time reversal keeps every level twofold, so no band's spins are split.", "Coordinates of k are in the reciprocal axes of the conventional cell.", "The remaining notes are on the crystal's structure and ground state.", "Nearly all the compounds of At from which the hull is built are copies of like elements' compounds, so a missing competing phase is likelier than usual.", "Spin–orbit coupling, left out unless a result names it, is strong in At. In our r²SCAN tests it raised four astatides' formation energies by 0.2 eV per At atom, lowered KAtF₄'s by as much, and narrowed the astatides' gaps by up to 0.9 eV.", "The gap in r²SCAN+rVV10 is typically 20 to 30% too narrow, by our tests.", "With spin–orbit coupling a gap in r²SCAN+rVV10 is usually too narrow, so it needn't be nearer the real one than the gap without."], "caution": "Some of these results are doubtful; see the notes after them.", "structure": {"cell": {"a": 5.073, "c": 25.072}, "sites": [["Ba", "6c", 0, 0, 0.2623], ["Sb", "3a", 0, 0, 0], ["At", "3b", 0, 0, 0.5]], "relaxed_in": "r²SCAN+rVV10", "starting_structure": "a guess, made by putting other elements into another crystal's structure, with its cell estimated from like compounds, by learned potentials and a fit to DFT's volumes"}, "values": {"r²SCAN_gap_without_the_coupling_eV": 1.32, "r²SCAN_gap_with_the_coupling_eV": 1.12, "valence_top_at": "Γ", "conduction_bottom_at": "zone-boundary point k = (0, 0.5, 1)", "valence_spin_splitting_meV": 0, "valence_spin_splitting_coefficient_α_eV_Å": 0, "conduction_spin_splitting_meV": 0, "conduction_spin_splitting_coefficient_α_eV_Å": 0}, "ground_state": {"method": "r²SCAN+rVV10", "program": "dft", "energy_above_hull_meV_per_atom": 0, "magnetic_order": "none"}, "notes_on_the_results": {"notes": ["Without the coupling, the valence edge at Γ has three levels within 464 meV. With it, the second pair of levels there lies 189 meV lower than the first, and the third 810 meV lower. The closest fit to one threefold level has a split-off energy of 570 meV. That doesn't count as a value, since levels so far apart may be unrelated, and fit by chance.", "Without the coupling, the conduction edge isn't a threefold level that lies clear of the other bands, so it gets no split-off energy."]}, "run_times": {"this_property": ["r²SCAN single point, 2 runs (4 atoms): 4 s (49 k-points) and 9 s (242 k-points) on 4 vCPUs (Intel Xeon).", "r²SCAN single point with band energies, 2 runs (4 atoms, 49 k-points): 3 s (bands at 8 k-points) and 6 s (bands at 36 k-points) on 4 vCPUs (Intel Xeon).", "r²SCAN+SOC single point with band energies (4 atoms, 49 k-points, with a search for the band edges over many further k-points): 37 s on 16 vCPUs (Intel Xeon).", "Together these used 11 vCPU-minutes."]}}